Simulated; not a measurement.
{"formula": "Dy3AgGeS7", "space_group": "P6_3", "property": "point defect", "of": {"defect": "S vacancy", "site": ["S", "6c", 0.1016, 0.5807, 0.6514]}, "method": {"name": "r²SCAN supercell at one k-point, searched from several starting structures in PBEsol, corrected for its size, and set against HSE06's band edges", "program": "VASP 6.6.1, with our DFT code for the band edges and the permittivity, and pydefect 0.10.1 for the correction", "known_error": "Seven anion vacancies' levels were 0.6 eV from measured ones on average; formation energies were 0.5 eV off for Schottky and Frenkel pairs, nearly all in halides, and a like calculation of neutral oxygen vacancies was 0.8 eV off."}, "notes": ["Aligned by the mean electrostatic potential, HSE06's valence-band top lies 0.40 eV below r²SCAN's, and its conduction-band bottom 0.20 eV above r²SCAN's, whose gap is 2.33 eV with the supercell's settings. The 4f electrons of Dy are held in the core, so any band edge, level or trapping that they would bring is left out. Unless it is said below, a deep level stays put while those edges move, so its depth changes by that edge's shift.", "The remaining notes are on the crystal's structure and ground state.", "Dy is calculated as trivalent, with its 4f electrons held in the core, so their moment and levels are left out. Its PAW file is pslibrary's, regenerated with an added f projector that was set by agreement with VASP.", "r²SCAN puts Cu's and Ag's filled d levels too high, so such a compound's gap is typically 0.6 to 1.1 eV too narrow, and can close."], "caution": "Some of these results are doubtful; see the notes after them.", "values": {"host_band_gap_eV": 2.92, "stable_charges": [2, 0], "further_charges_may_be_stable": true, "transition_levels": [{"charges": "+2/0", "above_valence_band_eV": 0.92, "below_conduction_band_eV": 2.01}], "formation_energy_with_fermi_level_at_valence_band_top_eV": {"+2": -0.65, "+1": 0.64, "0": 1.18}, "formation_energy_with_fermi_level_in_mid_gap_eV": 1.18, "growth_for_these_energies": {"favours_the_defect": "most", "chemical_potentials_from_elements_at_0_K_eV": {"S": -0.6}, "in_equilibrium_with": ["the phases into which the crystal would decompose, in its place", "elemental Ag", "solid GeS₂ from the Materials Project", "solid Ag₂GeS₃ from our own calculations"]}, "opposite_growth": {"chemical_potentials_from_elements_at_0_K_eV": {"S": -0.04}, "in_equilibrium_with": ["the phases into which the crystal would decompose, in its place", "solid Dy₂S₃ (structure by analogy)", "solid Dy₆S₁₁ (structure by analogy)"], "adds_to_formation_energy_eV": 0.55}, "capture_of_a_carrier": {"charge_before": 2, "captures": "electron", "zero_phonon_line_eV": 1.64, "relaxation_energy_eV": 1.1, "mean_phonon_energy_meV": 10, "huang_rhys_factor": 107.9, "classical_barrier_to_nonradiative_capture_eV": 0.06, "emission_peak_if_radiative_eV": null, "emission_width_at_300_K_eV": null}}, "structure": {"cell": {"a": 9.981, "c": 5.774}, "sites": [["Ag", "2a", 0, 0, 0], ["Dy", "6c", 0.1332, 0.361, 0.3978], ["Ge", "2b", "1/3", "2/3", 0.813], ["S", "2b", "1/3", "2/3", 0.1919], ["S", "6c", 0.107, 0.275, 0.9366], ["S", "6c", 0.1016, 0.5807, 0.6514]], "relaxed_in": "r²SCAN", "starting_structure": "a guess, made by putting other elements into another crystal's structure, and relaxing or resizing it with learned potentials"}, "ground_state": {"method": "r²SCAN", "program": "our DFT code", "energy_above_hull_meV_per_atom": 10, "magnetic_order_without_4f_moments": "none"}, "notes_on_the_results": {"notes": ["Charges from +2 to 0 were calculated, in a supercell of 48 atoms whose images lie 10.0 Å apart. There, at one mean-value k-point, away from Γ, VASP relaxed eight defect structures with PBEsol, and then, with r²SCAN, the best at each charge that the defect held. A relaxation stops, often at its first step in the second functional, once it is predicted to gain under 4 meV more in the first or 8 meV in the second, and that gain is counted. One that runs out of steps may have up to 50 meV left. The size correction (after Kumagai and Oba) uses a static permittivity of 15.8 to 16.3 by axis. Of three sites it is on the one that is lowest at a charge of +2, by 0.52 and 0.89 eV in PBEsol. Its other charges were started only there, and on another site its levels may differ.", "The level (+2/0) takes more than one electron at once (negative U), and there the charge +1 lies 0.37 eV higher.", "At a charge of +2, one Ge atom nearby moves 1.1 Å away from the site, and then has 4 S at 2.16 to 2.35 Å. At a charge of 0, its nearest Ge (at first 2.23 Å away) moves about 0.4 Å inwards.", "These energies put the crystal 10 meV per atom above its competing phases of other formulas, which is within the functional's error, so it is taken as level with them, which narrows the chemical potentials' range or fixes them.", "At a charge of +2 the defect can capture an electron from the conduction-band bottom, which frees 1.64 eV. The atoms then move, by 10.3 amu^½ Å in mass-weighted distance, and give 1.10 eV to phonons, so the emission peaks at 0.54 eV. Of that relaxation, 0.10 eV is the correction for the cell's size, mostly for the ions' polarisation beyond it. The motion and its forces are only those within the cell. By the forces that set off that motion, the phonons' mean energy is 10 meV, and so the Huang–Rhys factor is 108. That makes the band 0.25 eV wide at half its height in the cold, and 0.57 eV at 300 K. The two states' parabolas cross 0.06 eV up, which is the classical barrier to capture without light. Any error in HSE06's gap passes into these energies. This capture is at the level (+2/+1), 1.29 eV above the valence-band top and 1.64 eV below the conduction-band bottom. That isn't among the levels above, since the state at a charge of +1 misses being stable by 0.37 eV where it comes nearest. In that state, with one unpaired electron and 37% of the atoms' spin on one Ge, its nearest Ge (at first 2.23 Å away) moves about 0.05 Å inwards. Stiff modes rule the phonons' mean energy, so the Huang–Rhys factor is a lower bound. By these energies so much of what the capture frees goes to phonons that it would hardly give light, so its peak and width are only for information. The electron is taken from its band's edge, though by this method it first traps itself in this crystal, by perhaps 0.19 eV, which would lower the zero-phonon line by as much. In our tests in GaN, this method's emission peaks were 0.15 to 0.9 eV too low.", "No run was made at a negative charge, since the search stops where PBEsol shows no level of the defect's own for more electrons, so such a state isn't ruled out.", "A separate search, for the crystal's doping limits, found this defect lower, with a formation energy at the valence-band top of 5.93 eV at a charge of −2, though perhaps on another site. So a stable charge or a level may be missing or wrong here.", "With the Fermi level less than 0.32 eV above the valence-band top its energy is below zero, so it would form until it had pushed the Fermi level back.", "Only the nearest neighbours are listed, so longer bonds may be left out. HSE06 often makes so wide a gap too narrow, by a few tenths of an eV or, in the widest, by over 2 eV, so levels may lie further from one edge or both than is given, and one just inside the true gap may be missed. The edges' error also passes into the formation energies of charged states, and of those with a shallow or localised carrier."]}, "run_times": {"this_property": ["Our DFT code, r²SCAN single point (24 atoms, 36 k-points): 14 s on 4 vCPUs (AMD EPYC).", "Our DFT code, HSE06 single point with band energies (24 atoms, 36 k-points, bands at 4 k-points): 11 min on 16 vCPUs (Intel Xeon).", "Our DFT code, r²SCAN single point with band energies (24 atoms, 45 k-points, bands at 4 k-points): 22 s on 4 vCPUs (AMD EPYC).", "Our DFT code, r²SCAN DFPT Γ-point phonons, permittivity and Born charges with their ground state (24 atoms, 45 k-points, 288-point k-mesh for the field's response in a reduced basis): 26 min on 16 vCPUs (Intel Xeon).", "pydefect, finite-size charge corrections, 10 runs: 2 to 3 s each on 4 vCPUs (AMD EPYC), summing to 24 s.", "Its runs, timed or not, include those on the perfect crystal, and any on an element, but not those behind its hull of competing phases."]}}